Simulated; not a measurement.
{"formula": "C7H8O5", "space_group": "C2/c", "property": "relaxed structure and formation energy", "method": {"name": "r²SCAN+rVV10", "program": "dft", "known_error": "On molecular and organic crystals with hydrogen in our tests, none with a Hubbard U, it put 14 formation energies 0.1 eV per atom below their measured enthalpies, and made volumes 5% too small, on average. Its competing phases and elements may have used any of our builds. Put on one zero, their energies agreed within 0.13 meV per atom in nine of ten, but about one magnetic run in fifty ended in another state."}, "notes": ["The hull is built from a list of measured and predicted phases of these elements, in the same method. Most of those were relaxed by a learned potential and then loosely by DFT, which in a few left the potential's cell as it was.", "The formation energy leaves out zero-point energy, which matters with so much hydrogen.", "The cohesive energy is relative to free atoms, and not to free molecules.", "An organic compound can lie far above the hull and still keep, since its bonds change only over high barriers.", "The groups are judged by their atoms' distances, and leave out bonds to metals.", "A label such as C1 counts that element's sites, in the structure's order.", "The formation energy is relative to graphite, H₂ molecules and O₂ molecules.", "Our list of phases has no other structure of this formula, so none was compared.", "In a crystal of molecules, the gap in r²SCAN+rVV10 was typically 35 to 45% narrower than by G₀W₀ in our tests."], "structure": {"cell": {"a": 6.228, "b": 15.521, "c": 7.539, "beta": 108.72}, "sites": [["C", "4e", 0, 0.0728, 0.25], ["C", "8f", 0.1003, 0.2066, 0.7096], ["C", "8f", 0.2065, 0.0253, 0.2373], ["C", "8f", 0.2378, 0.127, 0.7757], ["H", "8f", 0.0353, 0.2083, 0.5569], ["H", "8f", 0.2053, 0.2631, 0.7606], ["H", "8f", 0.1687, 0.4779, 0.6225], ["H", "8f", 0.2211, 0.4379, 0.8528], ["O", "4e", 0, 0.1509, 0.25], ["O", "8f", 0.105, 0.3799, 0.0806], ["O", "8f", 0.1503, 0.0593, 0.6607]], "relaxed_in": "r²SCAN+rVV10", "before_relaxation": {"source": "a measured one from the Crystallography Open Database", "space_group": "C2/c", "cell": {"a": 6.388, "b": 15.594, "c": 7.874, "beta": 109.15}, "sites": [["C", "4e", 0, 0.0721, 0.25], ["C", "8f", 0.1005, 0.2041, 0.717], ["C", "8f", 0.2025, 0.0261, 0.241], ["C", "8f", 0.2325, 0.1247, 0.781], ["H", "8f", 0.0511, 0.2055, 0.5894], ["H", "8f", 0.1897, 0.253, 0.7628], ["H", "8f", 0.1938, 0.478, 0.6406], ["H", "8f", 0.2342, 0.4421, 0.8325], ["O", "4e", 0, 0.1488, 0.25], ["O", "8f", 0.1163, 0.3822, 0.0812], ["O", "8f", 0.15, 0.0585, 0.6685]]}}, "values": {"formation_energy_eV_per_atom": -0.512, "energy_above_hull_meV_per_atom": 232, "cohesive_energy_eV_per_atom": 4.86, "band_gap_eV": 4.03, "gap_is_direct": true, "least_direct_gap_eV": 4.03, "density_g_per_cm3": 1.66, "volume_Å3_per_atom": 8.63, "magnetic_order": "none", "covalent_groups_of_non_metals_per_formula_unit": {"C7H8O5": 1}, "dimensions_of_bonding": 0, "is_polar": false, "nearest_neighbours_Å": {"C–H": 1.09, "C–O": 1.21}, "neighbours": {"C1": "1 O at 1.21 Å and 2 C at 1.51 Å", "C2": "2 H at 1.09 Å (109° apart) and 2 C at 1.50 and 1.56 Å (C–C–C 108°)", "C3": "2 H at 1.09 Å (109° apart), 1 O at 1.43 Å and 1 C at 1.51 Å (O–C–C 112°)", "C4": "2 O at 1.21 and 1.36 Å (123° apart) and 1 C at 1.50 Å", "H1, H2, H3 and H4": "1 C at 1.09 Å", "O1 and O2": "1 C at 1.21 Å", "O3": "2 C at 1.36 and 1.43 Å (117° apart)"}, "lowest_mixture_of_other_formulas": [{"formula": "H2O", "space_group": "R-3", "share_of_atoms": 0.6, "formation_energy_eV_per_atom": -1.067, "structure_is_from": "the Materials Project"}, {"formula": "C", "share_of_atoms": 0.325}, {"formula": "CO2", "space_group": "Pa-3", "share_of_atoms": 0.075, "formation_energy_eV_per_atom": -1.384, "structure_is_from": "the Materials Project"}], "energy_above_that_mixture_meV_per_atom": 232}, "measured": ["Measured at an unlisted temperature: a = 6.388 Å, b = 15.594 Å, c = 7.874 Å and β = 109.15° (Marsh, Acta Crystallographica B, 2004; COD 2102312). The relaxed volume is 6.8% smaller. In the measured cell, the relaxed fractional coordinates put every atom but H within 0.08 Å of its measured place, and every H within 0.25 Å. A measured place of H is often rough, above all where it was found with X-rays, which hardly see H and put it too near the atom that it is bonded to.", "Measured: volume 9.26 Å³/atom (diffraction)."], "notes_on_the_results": {"notes": ["DFT reaches this structure both by itself and after a learned potential has taken the relaxation's first steps. No distortion of lower symmetry was looked for, except any that an order of spins or orbitals brings, so the crystal may be unstable against one.", "Its volume ends 7% smaller than in the measured structure from which it began. The calculation leaves out thermal and zero-point expansion.", "The strongest bonds, judged by their lengths, form separate C₇H₈O₅ groups, and the shortest contact between those is H–O at 2.25 Å. Between atoms other than H it is C–O at 2.94 Å.", "No moments survive from a start with parallel spins.", "The band gap is direct, at the zone-boundary point k = (0, 1, 0). Here k is in the reciprocal axes of the conventional cell."]}, "run_times": {"relaxation_and_ground_state": ["The learned potential PET-MAD, first guess at the structure, which DFT may not use (40 atoms): 36 s on 4 vCPUs (AMD EPYC).", "r²SCAN+rVV10 single point, 2 runs (40 atoms, 40 k-points, spin-polarised): 8 to 9 s each on 16 vCPUs (AMD EPYC).", "r²SCAN+rVV10 relaxation, 4 runs (40 atoms): from 11 s (120 k-points, 2 steps) to 24 s (40 k-points, 14 steps) on 16 vCPUs (AMD EPYC), summing to 60 s.", "r²SCAN+rVV10 single point with band energies, 2 runs (40 atoms, 40 k-points): 5 s (bands at 5 k-points) and 14 s (bands at 64 k-points) on 16 vCPUs (AMD EPYC).", "Together these used 28 vCPU-minutes."]}}